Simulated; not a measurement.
{"formula": "Cs2HgSn3S8", "space_group": "P2_12_12_1", "property": "relaxed structure and ground state", "method": {"name": "MS2", "program": "VASP 6.6.1", "in_general": "The crystal is relaxed with density functional theory in VASP, a plane-wave PAW code, using MS2, a meta-GGA functional, with spin. DFT starts from a learned potential's guess (PET-MAD or PET-OMat) where that lies near the starting structure, and from the starting structure too where the guess goes far. A few collinear magnetic orders are tried wherever a moment survives, and the relaxation keeps the starting symmetry unless such an order lowers it. All this is at 0 K, for perfectly ordered crystals, without zero-point energy, spin–orbit coupling, a Hubbard U or long-range dispersion forces. VASP gives the energies, forces and stresses, and our own optimiser moves the atoms and the cell, with the stress corrected for the finite cutoff. In our tests, runs on one structure settled in states up to 0.17 eV per atom apart, and volumes were up to 8% too small."}, "structure": {"cell": {"a": 7.797, "b": 12.971, "c": 18.095}, "sites": [["Cs", "4a", 0.2301, 0.198, 0.1613], ["Cs", "4a", 0.2436, 0.1428, 0.5565], ["Hg", "4a", 0.0306, 0.9964, 0.3525], ["Sn", "4a", 0.0155, 0.4809, 0.6512], ["Sn", "4a", 0.2294, 0.4331, 0.9844], ["Sn", "4a", 0.2309, 0.4578, 0.3182], ["S", "4a", -0.0009, 0.0941, 0.7393], ["S", "4a", 0.008, 0.609, 0.5504], ["S", "4a", 0.0258, 0.8905, 0.231], ["S", "4a", 0.033, 0.8767, 0.4641], ["S", "4a", 0.2276, 0.8706, 0.8553], ["S", "4a", 0.2297, 0.6182, 0.158], ["S", "4a", 0.2388, 0.6138, 0.9451], ["S", "4a", 0.2389, 0.6375, 0.3595]], "relaxed_in": "MS2", "starting_structure": "a measured one from the Crystallography Open Database", "before_relaxation": {"space_group": "P2_12_12_1", "cell": {"a": 7.667, "b": 12.341, "c": 17.901}, "sites": [["Cs", "4a", 0.2379, 0.1837, 0.1593], ["Cs", "4a", 0.2458, 0.1368, 0.5541], ["Hg", "4a", 0.0301, 0.9951, 0.3503], ["Sn", "4a", 0.0148, 0.4811, 0.6516], ["Sn", "4a", 0.231, 0.4269, 0.9842], ["Sn", "4a", 0.2344, 0.4534, 0.3196], ["S", "4a", 0.0041, 0.0988, 0.7388], ["S", "4a", 0.0041, 0.6121, 0.5509], ["S", "4a", 0.0246, 0.8854, 0.2294], ["S", "4a", 0.0326, 0.871, 0.4628], ["S", "4a", 0.2288, 0.8666, 0.854], ["S", "4a", 0.231, 0.6222, 0.1593], ["S", "4a", 0.2383, 0.6161, 0.9473], ["S", "4a", 0.2402, 0.6425, 0.3586]]}}, "values": {"volume_Å3_per_atom": 32.68, "density_g_per_cm3": 3.92, "formation_energy_eV_per_atom": -0.682, "band_gap_eV": 2.14, "least_direct_gap_eV": 2.14, "magnetic_order": "none"}, "measured": ["Measured at an unlisted temperature: a = 7.667 Å, b = 12.341 Å and c = 17.901 Å (Morris et al., Chemistry of Materials, 2013; COD 4001814). The relaxed volume is 8.1% larger. In the measured cell, the relaxed fractional coordinates put every atom within 0.19 Å of its measured place. One Cs atom's nearest Cs in the measured crystal lies at 4.38 Å, and in the relaxed one those two lie 4.81 Å apart. Either the calculation or the measurement may be at fault, since published coordinates are often much less sure than the cell."], "notes_on_the_results": {"notes": ["Relaxed Cs₂HgSn₃S₈: space group P2_12_12_1, 56 atoms in the primitive cell, 32.68 Å³ per atom, 3.92 g/cm³", "Neighbours: Cs1 has 8 S at 3.64 to 4.23 Å [2 more S at 4.41 to 4.48 Å]. Cs2 has 9 S at 3.61 to 4.32 Å [1 more S at 4.98 Å]. Hg has 4 S at 2.55 to 2.59 Å [HgS₄ tetrahedron, angles 100 to 116°]. Sn1, Sn2 and Sn3 have 4 S at 2.36 to 2.49 Å [SnS₄, with angles of 94 to 119°]. S1 has 2 Sn at 2.43 and 2.47 Å (98° apart) and 2 Cs at 3.86 and 3.87 Å. S2 has 2 Sn at 2.43 and 2.47 Å (101° apart) and 3 Cs (1 at 3.80, 1 at 4.32 and 1 at 4.41 Å). S3 and S5 have 1 Sn at 2.36 to 2.38 Å, 1 Hg at 2.56 to 2.59 Å (Sn–S–Hg 98 to 100°) and 2 Cs at 3.64 to 3.74 Å. S4 has 1 Sn at 2.36 Å, 1 Hg at 2.55 Å (Sn–S–Hg 97°) and 3 Cs (1 at 3.84, 1 at 4.13 and 1 at 4.17 Å). S6 has 1 Sn at 2.37 Å, 1 Hg at 2.58 Å (Sn–S–Hg 109°) and 1 Cs at 3.61 Å. S7 has 2 Sn at 2.45 and 2.49 Å (85° apart) and 3 Cs (1 at 3.75, 1 at 3.78 and 1 at 4.05 Å). S8 has 2 Sn at 2.45 Å (86° apart) and 2 Cs at 3.76 and 4.23 Å. The shortest Sn–Sn distance is 3.34 Å and Hg–Sn 3.67 Å.", "Formation energy: −0.682 eV per atom, from bcc Cs (space group Im-3m), solid Hg (space group R-3m), white Sn (space group I4_1/amd; MS2 puts this form 101 meV per atom lower than grey Sn) and orthorhombic S₈ (space group Fddd).", "Magnetism: no moments survive from a start with parallel spins.", "Band gap (MS2): 2.14 eV, direct, at Γ."]}, "run_times": {"this_calculation": ["The learned potential PET-MAD, first guess at the structure, which DFT may not use (56 atoms): 11 s on 4 vCPUs (Intel Xeon).", "VASP, MS2 single point, 2 runs (56 atoms): 54 min (4 k-points, spin-polarised, light settings) and 83 min (12 k-points) on 16 vCPUs (AMD EPYC).", "The learned potential PET-OMat, finite-difference Hessian to precondition DFT's relaxation (56 atoms): 23 s on 4 vCPUs (AMD EPYC).", "VASP, MS2 relaxation (56 atoms, 4 k-points, 5 steps): 92 min on 16 vCPUs (AMD EPYC).", "VASP, MS2 single point with band energies (56 atoms, 6 k-points, bands at 31 k-points): 2.8 h on 16 vCPUs (AMD EPYC).", "Together these used 106 vCPU-hours."]}}